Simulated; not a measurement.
{"title": "Diffusion of Y through ScAl, by Al vacancies", "series": ["Guests in ScAl, on the Al site", "Y in intermetallic compounds, on a host atom's site"], "method": "Plane-wave PAW DFT in our DFT code, in a neutral periodic cell of the ideal crystal, of fixed size, at 0 K, with no zero-point energy or spin–orbit coupling. The learned potential PET-OMat-S 1.0 proposed starting structures, and gives none of the values. r²SCAN relaxed them with quicker settings: a 2×2×2 k-mesh, a smearing of 0.2 eV, coarser grids, larger cores for a host's late metals, and plane waves that fade out around 390 eV. r²SCAN's energies are single points at those structures, on a 5×5×5 mesh (interpolated from a coarser one) with that cutoff at 390 eV and a search for lower electronic and magnetic states, and are extrapolated from a smearing of 0.1 eV to none. PBEsol, RPBE and optB86b-vdW gave single points on the coarse mesh, with spin only where r²SCAN has moments and with those structures stretched to each one's own lattice, and take r²SCAN's correction for the mesh.", "search": "The potential found 12 forms and tried 73 paths between them. r²SCAN then made 13 relaxations, screened the saddles that could matter by single points, and made 7 climbing-image elastic bands, from bent starts. No saddle's vibrations were calculated. The search allows one vacancy, within 6.1 Å of the guest, and at most one host atom on a wrong site, so it leaves out clusters of vacancies. This is diffusion through the perfect lattice, while in a real film grain boundaries are often much faster.", "definitions": "The migration barrier is the highest saddle of the lowest path found on which the guest can travel without end, over the defect's lowest form. The pair has to travel as a whole, so the vacancy must also get round the guest, or leave it and come back. A binding energy is positive where the two attract. The activation energies are the highest saddle over the lone guest on its site, with and without the cost of making the vacancy, and hold at low temperature while few guests are paired. But where a vacancy costs less than the binding energy, most guests on these sites are paired in equilibrium, so the one with equilibrium vacancies counts from the pair, and equals the migration barrier. Clusters aren't allowed for. A guest that prefers another sort of site has to pay that difference too. A removed host atom goes to a reservoir at either of two limits. Each is where the host meets that pure element (hexagonal close-packed Sc; face-centred cubic Al) or, if that comes first, where the other element's vacancies cost nothing. Each method has its own limits, which are named as in r²SCAN. These are outer bounds, which ignore antisites, the host's other compounds and any that the guest would form. A relaxation volume is by how much the defect would swell a free crystal, and directions are on the conventional cell's three axes.", "known_errors": "Against measurements, the main method's activation energies with equilibrium vacancies, taken at a pure element's chemical potential or midway between the two and not at these records' narrower limits, were 51% off on average (2.25 eV, and at worst 101% too high, for Mo in MoSi₂) for 10 cases in TiC, ZrC, NbC, NiAl, MoSi₂, TiSi₂, CoSi₂ and TiN, and 9 were too high. That misses our mark for the values. The other functionals erred alike. The cell's size and the search's limits explain a part. The rest, which wasn't tested, is probably that real samples are off stoichiometry, and diffuse by clusters of defects or along boundaries. So diffusion in a real film may be many decades faster. The barrier wasn't checked apart from the other terms. In tests, a final mesh 1.6 times as dense moved 9 barriers by 0.01 eV on average (0.4% of their size, and 0.03 eV at most), and 21 vacancies' formation energies by 0.03 eV on average (1.4% of their size, and 0.13 eV at most). Cells of twice the size moved 14 barriers by 0.09 eV on average (3.0% of their size, and 0.39 eV at most), and 12 vacancies' formation energies by 0.07 eV on average (2.3% of their size, and 0.29 eV at most). VASP in our DFT code's place moved 7 barriers by 0.01 eV on average (0.3% of their size, and 0.02 eV at most), and 4 vacancies' formation energies by 0.01 eV on average (0.3% of their size, and 0.02 eV at most). The search can miss a lower path or form. Of 53 routes that a test searched again, twice as hard and with other potentials, 4 ended with a saddle or a resting form over 0.1 eV lower, and 2 with one that much higher, by up to 23% of the barrier. Binding energies are less sure in proportion. The denser mesh moved 7 of them by 0.03 eV on average (9% of their size, and 0.06 eV at most), and the larger cells moved 10 by 0.04 eV (10%, and 0.14 eV at most).", "doubts": ["Some of these results are doubtful; see the notes after them."], "host": {"name": "ScAl", "structure": "CsCl type", "space_group": "Pm-3m (221)", "r²SCAN lattice constants, Å": [3.371, 3.371, 3.371], "r²SCAN bulk modulus, GPa": 81, "supercell": "108 sites, at least 14.3 Å from their images", "formation energy, eV per atom": {"r²SCAN": -0.49, "PBEsol": -0.47, "RPBE": -0.43, "optB86b-vdW": -0.48}, "r²SCAN mean Bader charges, e": {"Sc": 1.28, "Al": -1.28}, "r²SCAN chemical potentials, in eV from the pure elements'": {"Sc-rich": {"Sc": 0.0, "Al": -0.98}, "Al-rich": {"Sc": -0.98, "Al": 0.0}}}, "values": {"migration barrier, eV": {"PBEsol": 3.02, "RPBE": 2.82, "optB86b-vdW": 2.91}, "vacancy's formation energy, eV": {"against pure Al": {"r²SCAN": 1.44, "PBEsol": 1.51, "RPBE": 1.24, "optB86b-vdW": 1.44}, "Sc-rich": {"r²SCAN": 0.45, "PBEsol": 0.58, "RPBE": 0.38, "optB86b-vdW": 0.49}, "Al-rich": {"r²SCAN": 1.44, "PBEsol": 1.51, "RPBE": 1.24, "optB86b-vdW": 1.44}}, "activation energy with equilibrium vacancies, eV": {"Sc-rich": {"PBEsol": 3.02, "RPBE": 2.82, "optB86b-vdW": 2.91}, "Al-rich": {"PBEsol": 3.93, "RPBE": 3.47, "optB86b-vdW": 3.76}}, "r²SCAN binding energy of a pair 5.84 Å apart, partly with the quicker settings, eV": 0.04, "the path's highest hop that moves the guest": {"in which": "the guest moves 3.67 Å", "its top over the lowest pair, eV": {"r²SCAN": 1.93, "PBEsol": 1.76, "RPBE": 1.84, "optB86b-vdW": 1.78}}, "directions": "That barrier is for travel in all three dimensions."}, "rates": {"about": "Each is log₁₀ of a rate in s⁻¹, as ν exp(−E/kT) with that functional's energy. ν is 6.8 THz, the frequency in a sine-shaped well of the limiting hop's r²SCAN height, length and mass. That leaves out the entropy and the number of equivalent hops, which can add two or more decades, and an error of 0.1 eV is 0.75 decades at 400 °C.", "one pair's passages over the highest saddle": {"100 °C": {"r²SCAN": -30.1, "PBEsol": -27.9, "RPBE": -25.3, "optB86b-vdW": -26.5}, "400 °C": {"r²SCAN": -11.0, "PBEsol": -9.8, "RPBE": -8.3, "optB86b-vdW": -9.0}, "800 °C": {"r²SCAN": -2.1, "PBEsol": -1.3, "RPBE": -0.4, "optB86b-vdW": -0.8}}}, "the lowest form, in r²SCAN": {"form": "The guest is on a site of Sc, 0.3 Å from its centre. Empty or shared site: Al (2.6 Å from the guest). An atom of Sc (3.2 Å from the guest) stands on a site of Al.", "guest's nearest atoms' distances, Å": {"Al": [2.95, 2.95, 2.95, 3.02, 3.02, 3.02], "Sc": [3.2, 3.22, 3.22, 3.22, 3.57, 3.58, 3.58]}, "guest's Bader charge, e": 1.23, "guest's Bader volume, Å³": 17.6, "guest's moment, μB": 0.08, "relaxation volume, Å³": 17.3, "atoms around the guest (x y z from it, Å)": "Al -1.59 1.59 1.91; Al 1.91 1.59 -1.59; Al -1.59 -1.91 -1.59; Al 1.88 1.42 1.88; Al -1.42 -1.88 1.88; Al 1.88 -1.88 -1.43; Sc 1.85 -1.85 1.85; Sc -3.21 -0.17 0.17; Sc 0.17 3.21 0.17; Sc 0.17 -0.17 -3.21"}, "the highest saddle, in r²SCAN": {"on a hop in which": "an atom of Al moves 3.48 Å", "that atom's nearest atoms' distances, Å": {"Sc": [2.64, 2.64, 2.74], "Y": [2.77]}, "guest's nearest atoms' distances, Å": {"Al": [2.77, 2.95, 2.96, 3.0, 3.01, 3.01], "Sc": [3.05, 3.22, 3.29, 3.34, 3.39, 3.47]}, "guest's Bader charge, e": 1.13, "guest's Bader volume, Å³": 17.6, "guest's moment, μB": 0.13, "relaxation volume, Å³": 29.7, "atoms around the guest (x y z from it, Å)": "Al -0.10 2.19 -1.70; Al 1.87 -1.48 1.74; Al -1.72 -1.66 -1.74; Al -1.53 1.88 1.76; Al 1.71 -1.65 -1.84; Al -1.86 -1.65 1.70; Sc 1.61 1.91 1.76; Sc 0.05 -3.22 0.04; Sc -3.28 0.24 -0.08; Sc 3.33 0.15 -0.19; Sc -0.05 0.02 3.39; Sc 0.00 0.09 -3.46"}, "path": {"about": "Energies here are r²SCAN's with the quicker settings, over form A, which is the lowest with the final ones. These hops can be repeated without end, and each round advances the guest by 2.38 Å along [0 1 1] on average.", "forms": {"A": {"energy, eV": 0.0, "form": "The guest is on a site of Sc, 0.3 Å from its centre. Empty or shared site: Al (2.6 Å from the guest). An atom of Sc (3.2 Å from the guest) stands on a site of Al."}, "B": {"energy, eV": 0.07, "form": "The guest is on a site of Sc, 0.18 Å from its centre. Empty or shared site: Al (2.8 Å from the guest). An atom of Sc (3.1 Å from the guest) stands on a site of Al."}, "C": {"energy, eV": 0.53, "form": "The guest is on a site of Sc, 0.24 Å from its centre. Empty or shared site: Al (2.7 Å from the guest). An atom of Sc (3.0 Å from the guest) stands on a site of Al."}, "D": {"energy, eV": 1.0, "form": "The guest is on a site of Al, 0.69 Å from its centre. Empty or shared site: Sc (2.2 Å from the guest). An atom of Sc (3.0 Å from the guest) stands on a site of Al."}, "E": {"energy, eV": 1.34, "form": "The guest is on a site of Al, 0.15 Å from its centre. Empty site: Al (3.5 Å from the guest)."}}, "hops": [{"from": "A", "to": "B", "in which": "an atom of Al moves 3.49 Å", "top, eV": 2.86}, {"from": "B", "to": "C", "in which": "an atom of Al moves 3.48 Å", "top, eV": 3.16}, {"from": "C", "to": "D", "in which": "the guest moves 1.97 Å", "top, eV": 1.19}, {"from": "D", "to": "E", "in which": "an atom of Sc moves 2.79 Å", "top, eV": 1.87}, {"from": "E", "to": "E", "in which": "the guest moves 3.67 Å", "top, eV": 1.92}, {"from": "E", "to": "D", "in which": "an atom of Sc moves 2.79 Å", "top, eV": 1.87}, {"from": "D", "to": "C", "in which": "the guest moves 1.97 Å", "top, eV": 1.19}, {"from": "C", "to": "B", "in which": "an atom of Al moves 3.48 Å", "top, eV": 3.16}, {"from": "B", "to": "A", "in which": "an atom of Al moves 3.49 Å", "top, eV": 2.86}]}, "notes_on_the_results": {"doubts": ["With the highest saddle the whole cell distorts (its far half by 0.14 Å), so that energy may depend much on the cell's size.", "A host atom's hop limits the path, and atoms can take wrong sites well under its top. Cycles with two host atoms on wrong sites weren't tried, so the barrier is an upper bound.", "The host's atoms are arranged otherwise in the lowest pair than round the lone vacancy. The other methods take r²SCAN's choice for each, which may itself make their binding energies differ."]}, "run_times": ["r²SCAN relaxation of the perfect supercell, in our DFT code (108 atoms): 83 s on 16 vCPUs (AMD EPYC).", "r²SCAN single points at the full cutoff, on the fine mesh with a search for lower electronic states, and on the coarse mesh, in our DFT code, 7 runs (107 to 108 atoms): 26 to 48 s each on one H100.", "single points in PBEsol, RPBE, optB86b-vdW, in our DFT code, 4 runs (107 to 108 atoms): 12 to 135 s each on one H100.", "relaxations of a reference crystal or molecule in each functional, in our DFT code, 8 runs (1 to 2 atoms): 5 to 22 s each on 8 vCPUs (AMD EPYC, Intel Xeon).", "a search for forms and paths with the learned potential PET-OMat-S 1.0, which only proposes structures (107 atoms): 604 s on 8 vCPUs (AMD EPYC).", "a stretch of the search for the lowest path, which is many r²SCAN relaxations and elastic bands, in our DFT code (107 atoms): 161 s on one H100.", "a search for single sites' forms with the learned potential PET-OMat-S 1.0, which only proposes structures, 2 runs (107 to 108 atoms): 61 to 127 s each on 4 vCPUs (AMD EPYC, Intel Xeon).", "r²SCAN relaxations of one site, in our DFT code, 2 runs (107 to 108 atoms): 77 to 117 s each on 8 vCPUs (AMD EPYC, AMD EPYC 9755)."]}